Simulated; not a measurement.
{"formula": "FeIn2TeSe3", "space_group": "P1", "property": "lattice thermal conductivity", "of": {"temperature_K": 600}, "method": {"name": "the phonons' Boltzmann equation with three-phonon, four-phonon and isotope scattering but none by spins, and wave-like tunnelling between branches, on forces from r²SCAN+rVV10", "program": "The DFT code, phono3py 4.13 and FourPhonon 1.3, with our own scripts for the force constants", "known_error": "In our test of r²SCAN near 300 K on 44 crystals that are bonded in three dimensions, it lay typically 13% above single crystals' measured values and 50% above polycrystals', and one in ten was off by a factor of 2. None of those was a metal or a magnet, or held hydrogen."}, "notes": ["Te and Se are ordered here on sites with like surroundings, over which a real sample may mix them at random. The conductivity is the ordered model's. Scattering by disorder is left out, so the disordered alloy's may be several times lower, above all where it mixes unlike masses.", "The conductivity is a mean over directions, for the perfect lattice as it is at 0 K, whether or not that survives to this temperature.", "The force constants were fitted to the forces in 142 randomly displaced supercells, with Born charges found by perturbation theory with PBEsol+U, on the crystal as relaxed in that, with a U of 3.5 eV on Fe.", "The forces are those of the antiferromagnetic state that was calculated, at 0 K. Heat that the spins carry is left out, and so is their scattering of phonons. That scattering would lower the lattice's part, above all where the spins are disordered. In our test at 300 K, MnF₂, MnO and MnTe, and NiO and Fe₂O₃ with a U, came out at 0.7 to 1.4 times their measured conductivities, but Cr₂O₃ at 3.4 times.", "The strongest bonds set the cubic forces' share, which says little of a loosely held atom.", "The carriers' medians are weighted by the heat that each mode carries, and that of the free path needn't be the product of the other two. These medians follow whichever modes still carry the heat, so more scattering can raise them.", "Branches are counted from the lowest at each wavevector.", "The phonons' mesh has 1,859 wavevectors, and a listed mode's share of the heat is that of all its equivalent wavevectors together. The modes nearest Γ also stand for the longer waves that the mesh misses, so their shares, and those of the lowest frequencies, depend on the mesh. The four-phonon rates are sampled at random, so the lifetime and share of a mode that is scattered mostly that way can be far off.", "Tunnelling between branches is in the conductivity, and is left out of the shares of the heat and of the medians.", "An element's sites are numbered in the order in which the structure lists them.", "The heat capacity and the diffusivity too are the vibrations' alone.", "Wavevectors q are in the reciprocal axes of the conventional cell.", "The values leave out spin–orbit coupling.", "The remaining notes are on the crystal's structure and ground state.", "Without a U, the gap in r²SCAN+rVV10 of a compound with moments on an open d shell can be several times too narrow.", "r²SCAN+rVV10 can choose the wrong magnetic order, or give one to a crystal that really has none."], "values": {"conductivity_W_per_m_K": 1.5, "conductivity_by_axis_W_per_m_K": {"a": 1.4, "b": 1.4, "c": 1.8}, "principal_conductivities_W_per_m_K": [1.3, 1.4, 1.8], "isotopically_pure_conductivity_W_per_m_K": 1.5, "conductivity_in_100_nm_grains_W_per_m_K": 1.1, "conductivity_by_axis_within_one_100_nm_grain_W_per_m_K": {"a": 1.0, "b": 1.1, "c": 1.3}, "frequency_below_which_heat_is_carried_in_100_nm_grains_cm-1": {"50%": 33, "90%": 62}, "percent_of_heat_by_the_lowest_three_branches_in_100_nm_grains": 83, "lattice_thermal_diffusivity_mm2_per_s": 1.0, "isochoric_heat_capacity_MJ_per_m3_K": 1.43, "heat_carriers": {"median_free_path_nm": 26, "median_speed_km_per_s": 1.8, "median_lifetime_ps": 14, "percent_of_heat_capacity_that_carries_half_the_heat": 1.0}, "frequency_below_which_heat_is_carried_cm-1": {"50%": 29, "90%": 56}, "percent_of_heat_by_frequency_cm-1": {"0 to 10": 5, "10 to 20": 25, "20 to 30": 23, "30 to 40": 24, "40 to 50": 11, "50 to 60": 5, "60 to 70": 4, "over 70": 5}, "percent_of_heat_by_branch": {"1": 30, "2": 32, "3": 26, "4": 3, "5": 3, "6": 2, "7 to 21": 5}, "modes_that_carry_the_most_heat": [{"branch": 3, "at": "q = (0, 1/13, −1/11)", "equivalent_wavevectors": 2, "frequency_cm-1": 18, "speed_km_per_s": 3.4, "lifetime_ps": 40, "percent_of_heat": 1.4}, {"branch": 3, "at": "q = (0, 0, 1/11)", "equivalent_wavevectors": 2, "frequency_cm-1": 15, "speed_km_per_s": 3.0, "lifetime_ps": 52, "percent_of_heat": 1.3}, {"branch": 3, "at": "q = (1/13, 0, 0)", "equivalent_wavevectors": 2, "frequency_cm-1": 15, "speed_km_per_s": 3.0, "lifetime_ps": 49, "percent_of_heat": 1.2}, {"branch": 3, "at": "q = (0, 1/13, 0)", "equivalent_wavevectors": 2, "frequency_cm-1": 15, "speed_km_per_s": 2.9, "lifetime_ps": 49, "percent_of_heat": 1.2}, {"branch": 1, "at": "q = (0, 1/13, 0)", "equivalent_wavevectors": 2, "frequency_cm-1": 8, "speed_km_per_s": 2.2, "lifetime_ps": 80, "percent_of_heat": 1.1}, {"branch": 3, "at": "q = (1/13, 0, −1/11)", "equivalent_wavevectors": 2, "frequency_cm-1": 18, "speed_km_per_s": 3.4, "lifetime_ps": 30, "percent_of_heat": 1.0}, {"branch": 2, "at": "q = (0, 1/13, −1/11)", "equivalent_wavevectors": 2, "frequency_cm-1": 12, "speed_km_per_s": 2.1, "lifetime_ps": 78, "percent_of_heat": 1.0}, {"branch": 3, "at": "q = (1/13, −1/13, 0)", "equivalent_wavevectors": 2, "frequency_cm-1": 19, "speed_km_per_s": 3.0, "lifetime_ps": 44, "percent_of_heat": 1.0}], "heat_capacity_weighted_anharmonic_linewidth_percent_of_frequency": 3.1, "that_linewidth_without_four_phonon_scattering_percent": 1.9, "cubic_forces_at_classical_thermal_displacements_percent_of_harmonic": 29, "four_phonon_percent_of_heat_carrying_phonons_scattering": 20, "tunnelling_percent_of_conductivity": 6}, "structure": {"cell": {"a": 5.847, "b": 5.906, "c": 7.069, "alpha": 113.87, "beta": 113.42, "gamma": 90.78}, "sites": [["Fe", "1a", 0, 0, 0], ["In", "1a", 0.5098, 0.477, 0.9864], ["In", "1a", 0.7405, 0.2202, 0.4761], ["Te", "1a", 0.1338, 0.6439, 0.7159], ["Se", "1a", 0.3543, 0.3721, 0.2472], ["Se", "1a", 0.6225, 0.0757, 0.7346], ["Se", "1a", 0.9102, 0.8516, 0.2459]], "relaxed_in": "r²SCAN+rVV10", "starting_structure": "a calculated one from the Open Quantum Materials Database"}, "ground_state": {"method": "r²SCAN+rVV10", "program": "dft", "energy_above_hull_meV_per_atom": 36, "magnetic_order": "antiferromagnetic"}, "notes_on_the_results": {"notes": ["The direction of the lowest principal value lies 33° from a.", "The conductivity would be 27% higher without four-phonon scattering, and 1% lower in the relaxation-time approximation.", "Our own correction for the longest sound waves, which phono3py's mesh samples poorly, gives 10% of the conductivity.", "The grains' walls are taken to scatter every phonon. The conductivity in grains includes 0.09 W/(m K) of tunnelling, which was calculated again with the walls' scattering added to the modes' widths. The values by axis within one grain include tunnelling.", "Tunnelling isn't calculated again for the mean values without four-phonon scattering and with one isotope of each element, but is held at 0.09 W/(m K).", "By the fitted force constants, the lowest optical mode at Γ is 60 cm⁻¹, with 40% of its kinetic energy on In (25% on In1 and 15% on In2), 28% on Se (11% on Se1) and 25% on Te; and the lowest mode of the waves that double the cell, at q = (1/2, 1/2, 0), is 29 cm⁻¹, with 42% of its kinetic energy on In (27% on In2 and 16% on In1), 26% on Se (15% on Se2) and 25% on Te. Under 40 cm⁻¹ the fit can be off by tens of cm⁻¹, and can hide a weak instability. A mode can be low because its atoms are heavy, so these shares needn't show which atom is held most loosely.", "A separate calculation of its harmonic spectrum, by frozen waves, found no imaginary mode at its own wavevectors."]}, "run_times": {"this_property": ["Drawing of randomly displaced supercells: 2 s on 4 vCPUs (AMD EPYC).", "r²SCAN+rVV10 single point, 146 runs (spin-polarised): from 29 s (42 atoms, 6 k-points) to 8.8 min (70 atoms, 12 k-points) on 16 vCPUs, summing to 4.3 h.", "PBEsol+U single point, 4 runs (14 atoms, spin-polarised): from 16 s (18 k-points, light settings) to 43 s (32 k-points) on 4 vCPUs (AMD EPYC), summing to 97 s.", "PBEsol+U single point (14 atoms, 120 k-points, spin-polarised): 53 s on 16 vCPUs (Intel Xeon).", "PBEsol+U search for the lowest filling of the orbitals, 2 runs (14 atoms, 8 k-points, spin-polarised, light settings): 24 to 28 s each on 4 vCPUs (AMD EPYC).", "PBEsol+U relaxation (14 atoms, 32 k-points, spin-polarised, 6 steps): 26 s on 16 vCPUs (AMD EPYC).", "PBEsol+U single point with band energies, 2 runs (14 atoms, 120 k-points, spin-polarised): 28 s (bands at 7 k-points) and 65 s (bands at 113 k-points) on 16 vCPUs (AMD EPYC).", "PBEsol+U DFPT permittivity and Born charges with their ground state (14 atoms, 72 k-points, 576-point k-mesh for the field's response in a reduced basis, spin-polarised): 12 min on 32 vCPUs (Intel Xeon).", "phono3py and FourPhonon, phonon Boltzmann transport with three-phonon scattering and randomly sampled four-phonon processes, after a fit of force constants to given forces (7 atoms, 1,859 three-phonon q-points): 13 min on 16 vCPUs (AMD EPYC).", "Together these used 80 vCPU-hours."]}}